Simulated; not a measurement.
{"formula": "TaMo2Se6", "space_group": "C2/m", "property": "plasma frequency and Fermi velocity", "method": {"name": "r²SCAN+rVV10", "program": "The DFT code and BoltzTraP2 26.3.1", "known_error": "In our tests on 28 metals, its plasma frequencies missed the measured ones by 13% in the median and were mostly too high, most of all in the magnets Fe and FeSn, at 1.7 and 2.6 times the measured."}, "notes": ["BoltzTraP2 interpolated the bands from 770 irreducible k-points. The sums over the Fermi surface are at 300 K, without spin–orbit coupling. The plasma frequency is Drude's, unscreened. All electrons are taken to have one mean free path λ, which isn't calculated. Correlations that make electrons heavier are left out."], "caution": "Some of these results are doubtful; see the notes after them.", "values": {"plasma_frequency_eV": 1.53, "rms_fermi_velocity_1e5_m_per_s": 3.64, "resistivity_times_mean_free_path_1e-16_ohm_m2": 77.8, "lowest_plasma_frequency_eV": 0.44, "highest_plasma_frequency_eV": 2.52, "resistivity_times_mean_free_path_along_best_axis_1e-16_ohm_m2": 29.7, "resistivity_times_mean_free_path_along_worst_axis_1e-16_ohm_m2": 724}, "structure": {"cell": {"a": 16.499, "b": 3.373, "c": 7.627, "beta": 111.48}, "sites": [["Ta", "2a", 0, 0, 0], ["Mo", "4i", 0.3152, 0, 0.622], ["Se", "4i", 0.1668, 0, 0.1012], ["Se", "4i", 0.1618, 0, 0.6013], ["Se", "4i", 0.4926, 0, 0.7419]], "relaxed_in": "r²SCAN+rVV10", "starting_structure": "a calculated one from the Alexandria database"}, "ground_state": {"method": "r²SCAN+rVV10", "program": "dft", "energy_above_hull_meV_per_atom": 97, "magnetic_order": "none"}, "notes_on_the_results": {"notes": ["The plasma frequency is 2.52 eV along b, 0.72 at 21° from the normal to the ab plane and 0.44 along [10−1], with a root mean square of 1.53. On their own k-mesh, these sums have 0.15 states per eV and atom at the Fermi level.", "The resistivity times λ is 29.7 × 10⁻¹⁶ Ω m² along b, 289 at 25° from the normal to the ab plane and 724 at 5° from [10−1], with a harmonic mean of 77.8.", "Its free electrons move almost only along one direction. Such a metal often opens a gap by a Peierls distortion, which needs a larger cell or less symmetry than the relaxation allows."]}, "run_times": {"this_property": ["r²SCAN+rVV10 single point with band energies, 5 runs (9 atoms, 225 k-points): from 15 s (bands at 112 k-points) to 31 s (bands at 770 k-points) on 16 vCPUs, summing to 2.0 min.", "BoltzTraP2, band interpolation and Boltzmann transport, 3 runs (9 atoms, 4 bands): from 4 s (112 irreducible k-points) to 6 s (770 irreducible k-points) on 4 vCPUs (AMD EPYC), summing to 14 s.", "Together these used 33 vCPU-minutes."]}}